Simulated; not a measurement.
{"formula": "Au(H5O2)(NO3)4·H2O", "space_group": "C2/c", "property": "orbital make-up of the electronic states", "method": {"name": "r²SCAN+rVV10, with Löwdin's projections of the states", "program": "our DFT code", "known_error": "In our tests on 61 crystals, our DFT code and VASP agreed within 0.05 eV on a centre and 1 point on a share nine times in ten, but another choice of orbitals often changes a share by 10 to 60% of itself, and typically moves a centre by 0.1 eV, or by 0.3 for an early metal's d and 0.7 for a metal's p."}, "notes": ["Our DFT code projects the states on free atoms' orbitals, made orthogonal by Löwdin's method, and our own script averages over energy, so counts and shares are approximate.", "A shell's centre is the mean energy of the middle 80% of its filled states, over all its element's atoms, and its marks are the means around their 10% and 90% points. Its count includes its share of the bonds, so a formally empty shell has one too.", "What a shell has below the lowest energy that is counted, as in the 2s bands of N, O and F, is left out, so its count can be short.", "Energies are from the valence-band top, and states are counted down to −12 eV. A shell may have gaps between its marks, so its centre is a mean and needn't be a level. Weight in a distant band can pull a mark far out, and the centre too.", "The shares of the highest filled and the lowest empty state are means over any states that are degenerate with them. Those within 0.3 eV can differ, since a flatter band nearby can outweigh that state.", "The rest of the states lies in shells that aren't named, such as most elements' outer s, or in no orbital, as between the atoms. Most metals' empty p shells aren't projected on, so their neighbours' counts and shares take in part of that weight.", "These states are calculated without spin–orbit coupling, which would split Au 5d.", "The remaining notes are on the crystal's structure and ground state.", "In a crystal of molecules, the gap in r²SCAN+rVV10 was typically 35 to 45% narrower than by G₀W₀ in our tests."], "structure": {"cell": {"a": 11.919, "b": 8.364, "c": 12.102, "beta": 117.28}, "sites": [["Au", "4c", 0.25, 0.25, 0], ["N", "8f", 0.0465, 0.4697, 0.8975], ["N", "8f", 0.2192, 0.1986, 0.7561], ["H", "4a", 0, 0, 0], ["H", "8f", 0.0468, 0.087, 0.3873], ["H", "8f", 0.071, 0.2436, 0.2639], ["H", "8f", 0.1395, 0.114, 0.5335], ["O", "4e", 0, 0.1746, 0.25], ["O", "8f", 0.0638, 0.4935, 0.1668], ["O", "8f", 0.0678, 0.3119, 0.9033], ["O", "8f", 0.0807, 0.0387, 0.4719], ["O", "8f", 0.1341, 0.4395, 0.4535], ["O", "8f", 0.1472, 0.0991, 0.7589], ["O", "8f", 0.2165, 0.2076, 0.1455], ["O", "8f", 0.2424, 0.2253, 0.6687]], "relaxed_in": "r²SCAN+rVV10", "starting_structure": "a calculated one from the Materials Project"}, "values": {"filled_shells": {"Au 5d": {"electrons_per_atom": 8.9, "centre_eV": -3.22, "lower_mark_eV": -6.6, "upper_mark_eV": -0.9}, "N 2p": {"electrons_per_atom": 1.8, "centre_eV": -7.75, "lower_mark_eV": -8.8, "upper_mark_eV": -6.6}, "H 1s": {"electrons_per_atom": 0.4, "centre_eV": -7.25, "lower_mark_eV": -8.2, "upper_mark_eV": -4.5}, "O 2p": {"electrons_per_atom": 4.5, "centre_eV": -3.51, "lower_mark_eV": -8.2, "upper_mark_eV": -0.7}}, "shares_within_0.3_eV_of_the_valence_band_top_percent": {"O 2p": 87, "Au 5d": 10, "the rest": 3}, "shares_within_0.3_eV_of_the_conduction_band_bottom_percent": {"O 2p": 53, "Au 5d": 41, "N 2p": 1, "the rest": 5}, "shares_of_the_highest_filled_state_percent": {"O 2p": 81, "Au 5d": 15, "the rest": 5}, "shares_of_the_lowest_empty_state_percent": {"O 2p": 52, "Au 5d": 41, "N 2p": 1, "the rest": 5}}, "ground_state": {"method": "r²SCAN+rVV10", "program": "our DFT code", "energy_above_hull_meV_per_atom": 0, "magnetic_order": "none"}, "run_times": {"this_property": ["Our DFT code, r²SCAN+rVV10 single point with density of states (54 atoms, 4×4×4 k-mesh, 9×9×9 k-mesh for the density of states): 1.8 min on 16 vCPUs (AMD EPYC)."]}}